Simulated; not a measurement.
{"formula": "Tl4SmDy3S8", "space_group": "R-3m", "property": "effective masses", "method": {"name": "r²SCAN+rVV10 without spin–orbit coupling or phonons, as the bare bands' conductivity masses, averaged over each edge's carriers at 300 K", "program": "Our DFT code and BoltzTraP2 26.3.1", "known_error": "We have no test with 4f electrons in the core, and in our tests against HSE06 with spin–orbit coupling, r²SCAN's mean masses were 8% off for the electrons of 12 semiconductors and 13% off for the holes of nine, which were mostly too light."}, "notes": ["A carrier's mass is the harmonic mean over directions.", "The distance to the next band is the least at one k-point, among the states within 0.1 eV of the edge.", "Spin–orbit coupling on its heavy atoms can change the masses markedly.", "Real 4f levels, which are left out, can lie within the gap, and then take the place of a band edge.", "The calculated cell is nearly 4 copies of a smaller one. That folds the bands, so the next band can be the same one, brought from another wavevector.", "The remaining notes are on the crystal's structure and ground state.", "Sm and Dy are calculated as trivalent, with their 4f electrons held in the core, so those moments and levels are left out. Their PAW files are pslibrary's, regenerated with an added f projector that was set by agreement with VASP.", "Sm's empty 4f level may really lie below the conduction band, and narrow the gap.", "The gap in r²SCAN+rVV10 is typically 20 to 30% too narrow, by our tests.", "With spin–orbit coupling a gap in r²SCAN+rVV10 is usually too narrow, so it needn't be nearer the real one than the gap without.", "The ground state's values with spin–orbit coupling are our DFT code's without it, plus the changes that VASP finds in r²SCAN, since our DFT code can't add it with our PAW files that hold 4f electrons in the core."], "caution": "The crystal's structure or ground state is in some doubt; see the notes after the results.", "values": {"electron_mass_mₑ": 1.0, "electron_masses_by_direction_mₑ": {"in the ab plane": 1.3, "along c": 0.75}, "electron_density_of_states_mass_mₑ": 1.3, "effective_density_of_conduction_states_at_300_K_per_cm3": 3.7e+19, "distance_to_the_next_conduction_band_eV": 0.02, "hole_mass_mₑ": 0.36, "hole_masses_by_direction_mₑ": {"in the ab plane": 0.58, "along c": 0.2}, "hole_density_of_states_mass_mₑ": 0.39, "effective_density_of_valence_states_at_300_K_per_cm3": 6.2e+18, "distance_to_the_next_valence_band_eV": 0.7}, "structure": {"cell": {"a": 8.017, "c": 22.363}, "sites": [["Tl", "3a", 0, 0, 0], ["Tl", "9e", 0.5, 0, 0], ["Sm", "3b", 0, 0, 0.5], ["Dy", "9d", 0.5, 0, 0.5], ["S", "6c", 0, 0, 0.2331], ["S", "18h", 0.1641, 0.8359, 0.0995]], "relaxed_in": "r²SCAN+rVV10", "starting_structure": "a calculated one from the Alexandria database"}, "ground_state": {"method": "r²SCAN+rVV10", "program": "our DFT code", "energy_above_hull_meV_per_atom": 2, "magnetic_order_without_4f_moments": "none"}, "notes_on_the_results": {"notes": ["The remaining notes are on the crystal's structure and ground state.", "The ground state's band edges weren't searched for again with spin–orbit coupling, so its gap with that may be too wide."]}, "run_times": {"this_property": ["Our DFT code, r²SCAN+rVV10 single point with band energies, 6 runs (16 atoms, 25 k-points): from 7 s (bands at 19 k-points) to 33 s (bands at 320 k-points) on 16 vCPUs (Intel Xeon), summing to 2.1 min.", "BoltzTraP2, band interpolation and Boltzmann transport (16 atoms, 7 bands, 361 irreducible k-points): 9 s on 4 vCPUs (AMD EPYC).", "Together these used 35 vCPU-minutes."]}}